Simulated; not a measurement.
{"formula": "HoNiGe", "space_group": "Pnma", "property": "orbital make-up of the electronic states", "method": {"name": "r²SCAN, with Löwdin's projections of the states", "program": "our DFT code", "known_error": "In our tests on 61 crystals, our DFT code and VASP agreed within 0.05 eV on a centre and 1 point on a share nine times in ten, but another choice of orbitals often changes a share by 10 to 60% of itself, and typically moves a centre by 0.1 eV, or by 0.3 for an early metal's d and 0.7 for a metal's p."}, "notes": ["Our DFT code projects the states on free atoms' orbitals, made orthogonal by Löwdin's method, and our own script averages over energy, so counts and shares are approximate.", "A shell's centre is the mean energy of the middle 80% of its filled states, over all its element's atoms, and its marks are the means around their 10% and 90% points. Its count includes its share of the bonds, so a formally empty shell has one too.", "Energies are from the Fermi level, and states are counted down to −12 eV, or −17 for Ho 5d, Ge 4s and Ge 4p. A shell may have gaps between its marks, so its centre is a mean and needn't be a level. Weight in a distant band can pull a mark far out, and the centre too.", "Densities of states are of both spins, and are converged to about 5%, except beside narrow peaks and in dips. Those at the Fermi level are averaged over about 0.1 eV, so beside a steep edge they take in its tail.", "The rest of the states lies in shells that aren't named, such as most elements' outer s, or in no orbital, as between the atoms. Most metals' empty p shells aren't projected on, so their neighbours' counts and shares take in part of that weight.", "The d shell of Ho is wide enough to take in part of the neighbours' states, so its weight in the filled states and at the Fermi level can be too high.", "The remaining notes are on the crystal's structure and ground state.", "Ho is calculated as trivalent, with its 4f electrons held in the core, so their moment and levels are left out. Its PAW file is pslibrary's, regenerated with an added f projector that was set by agreement with VASP."], "caution": "The crystal's structure or ground state is in some doubt; see the notes after the results.", "structure": {"cell": {"a": 6.861, "b": 4.189, "c": 7.207}, "sites": [["Ho", "4c", 0.0081, 0.25, 0.2074], ["Ni", "4c", 0.3085, 0.25, 0.9189], ["Ge", "4c", 0.198, 0.25, 0.5892]], "relaxed_in": "r²SCAN", "starting_structure": "a calculated one from the Materials Project"}, "values": {"filled_shells": {"Ho 5d": {"electrons_per_atom": 2.2, "centre_eV": -2.7, "lower_mark_eV": -7.6, "upper_mark_eV": -0.4}, "Ni 3d": {"electrons_per_atom": 8.8, "centre_eV": -1.86, "lower_mark_eV": -3.0, "upper_mark_eV": -0.9}, "Ge 4s": {"electrons_per_atom": 1.3, "centre_eV": -8.98, "lower_mark_eV": -10.0, "upper_mark_eV": -5.8}, "Ge 4p": {"electrons_per_atom": 3.2, "centre_eV": -2.87, "lower_mark_eV": -4.8, "upper_mark_eV": -0.6}}, "states_at_the_fermi_level_per_eV_per_atom": 0.54, "mean_states_per_eV_per_atom_in_ranges_from_the_fermi_level": {"−1.5 to 0 eV": 0.9, "−0.3 to 0 eV": 0.64, "0 to 0.3 eV": 0.42, "0 to 1.5 eV": 0.44}, "shares_at_the_fermi_level_percent": {"Ni 3d": 38, "Ho 5d": 30, "Ge 4p": 26, "Ge 4s": 1, "the rest": 6}, "states_at_the_fermi_level_per_eV_per_atom_of_its_element": {"Ho 5d": 0.48, "Ni 3d": 0.61, "Ge 4s": 0.019, "Ge 4p": 0.41}}, "ground_state": {"method": "r²SCAN", "program": "our DFT code", "energy_above_hull_meV_per_atom": 0, "magnetic_order_without_4f_moments": "none"}, "notes_on_the_results": {"notes": ["Within 1.5 eV of the Fermi level the density of states, per eV and atom and averaged over about 0.1 eV, is highest (2.21) at the lower end of that range. Within 1.5 eV of the Fermi level it is lowest (0.28) at +0.55 eV.", "The remaining notes are on the crystal's structure and ground state.", "Learned potentials relaxed some other structures of this formula and put them higher, and DFT didn't calculate them, so one may still be lower."]}, "run_times": {"this_property": ["Our DFT code, r²SCAN single point with density of states (12 atoms, 225 k-points, 1,440-point k-mesh for the density of states): 38 s on 16 vCPUs (AMD EPYC)."]}}